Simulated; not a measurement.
{"formula": "LaInO3", "space_group": "Pnma", "property": "an insulator's quasiparticle gap, with spin–orbit coupling", "method": {"name": "G₀W₀ with spin–orbit coupling, starting from the crystal as relaxed in r²SCAN", "program": "dft", "run_in": "G₀W₀ with spin–orbit coupling", "as_run": ["G₀W₀ from r²SCAN, by the DFT code, on the structure that r²SCAN relaxed in the DFT code, with the screening's full dependence on frequency and without phonons. Each band edge is then moved as spin–orbit coupling moves it in r²SCAN."], "by_quantity": ["band gap, least direct gap: G₀W₀ from r²SCAN, plus r²SCAN's shift by spin–orbit coupling"], "in_general": "One step of many-body perturbation theory corrects the band edges, usually r²SCAN's. With elements beyond Ni, each then moves as spin–orbit coupling moves it in r²SCAN. Excitons and phonons are left out. On 23 heavy-atom crystals it missed measured gaps by 0.2 eV on average and 0.9 at worst, mostly too wide. Beyond those, CsF's was 0.8 too narrow. Copper's filled d levels make gaps about 1 eV too narrow, probably partly because our basis is incomplete. The DFT code calculates the quasiparticle levels, and r²SCAN's with and without the coupling. Our own scripts extrapolate the first in plane waves and k-points, interpolate them onto the crystal's denser bands, and add the coupling's effect.", "caveats": ["r²SCAN puts the empty f levels of La among the d levels and mixes the two, which GW on fixed orbitals can't undo. Where those states form the conduction bottom, the gap can come out too wide. In our tests on eleven such crystals, a start from HSE06 gave from 0.7 eV less to 0.5 more than one from r²SCAN, and 0.2 less in the median, where in other wide gaps it gives 0.2 to 0.5 more.", "No parameter was fitted to measurement, but r²SCAN is G₀W₀'s usual start here because it came nearest to measured gaps in tests, which may have included this crystal."]}, "notes": ["G₀W₀ from r²SCAN, by the DFT code, on the structure that r²SCAN relaxed in the DFT code, with the screening's full dependence on frequency and without phonons. Each band edge is then moved as spin–orbit coupling moves it in r²SCAN.", "r²SCAN puts the empty f levels of La among the d levels and mixes the two, which GW on fixed orbitals can't undo. Where those states form the conduction bottom, the gap can come out too wide. In our tests on eleven such crystals, a start from HSE06 gave from 0.7 eV less to 0.5 more than one from r²SCAN, and 0.2 less in the median, where in other wide gaps it gives 0.2 to 0.5 more."], "values": {"band_gap_by_G₀W₀_plus_r²SCAN's_shift_by_spin–orbit_coupling_in_eV": 4.7, "least_direct_gap_by_G₀W₀_plus_r²SCAN's_shift_by_spin–orbit_coupling_in_eV": 4.7, "excess_of_the_least_direct_gap_over_the_band_gap_by_G₀W₀_plus_r²SCAN's_shift_by_spin–orbit_coupling_in_eV": 0}, "structure": {"cell": {"a": 5.95, "b": 8.251, "c": 5.735}, "sites": [["La", "4c", 0.0533, 0.25, 0.4845], ["In", "4a", 0, 0, 0], ["O", "4c", 0.4552, 0.25, 0.6129], ["O", "8d", 0.1983, 0.5597, 0.696]], "relaxed_in": "r²SCAN", "starting_structure": "a measured one from the Crystallography Open Database"}, "notes_on_the_results": {"notes": ["Band gap in G₀W₀, with spin–orbit coupling: 4.70 eV, direct, at Γ. Other k-points, in another valley or along a flat band, lie so near an edge in energy that whether the gap is direct is too close to tell. Without the coupling the band gap is 4.70 eV. The steps and the error that follow are of that gap.", "In r²SCAN, G₀W₀'s two edge states lie 3.50 eV apart. With bare exact exchange in place of r²SCAN's exchange and correlation they would lie 11.9 eV apart, so screening takes back 7.2 eV. The quasiparticles' weights Z are 0.78 at the top and 0.83 at the bottom.", "Convergence: 27 k-points, with the screening and the empty bands cut off at 100 eV, give an unconverged 4.40 eV. Extrapolating the mesh, from 8 and 27 points, changes that by −0.01 eV. Extrapolating the basis, by runs with harder PAW files and cutoffs of up to 260 eV on a coarser mesh, and by a remainder that is fitted to higher cutoffs in small cells, changes it by +0.31 eV. The numerical error is about ±0.07 eV, mostly from the basis."], "on_the_method": {"caveats": ["The numerical error is about ±0.07 eV, mostly from the basis."], "uncertainty_of_the_calculation": {"band gap": "0.07 eV"}}}, "run_times": {"this_calculation": ["G₀W₀@r²SCAN quasiparticle energies with their ground state, 4 runs (20 atoms): from 19 s (2 k-points, 723 bands, 100 eV screening cutoff) to 50 s (2 k-points, 1,455 bands, 165 eV screening cutoff) on 4 vCPUs (AMD EPYC), summing to 2.5 min.", "G₀W₀@r²SCAN quasiparticle energies with their ground state, 2 runs (20 atoms): 30 s (3×3×3 k-mesh, 723 bands, 100 eV screening cutoff) and 66 s (2 k-points, 2,780 bands, 260 eV screening cutoff) on 16 vCPUs (AMD EPYC).", "r²SCAN single point with band energies (20 atoms, 36 k-points, bands at 8 k-points): 12 s on 4 vCPUs (AMD EPYC).", "r²SCAN+SOC single point with band energies (20 atoms, 36 k-points, with a search for the band edges over many further k-points): 24 s on 16 vCPUs (AMD EPYC).", "Together these used 43 vCPU-minutes."]}}